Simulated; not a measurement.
{"formula": "Co2TiSn", "space_group": "P6_3/mmc", "property": "magnetic ground state among collinear orders", "method": {"name": "r²SCAN", "program": "dft", "known_error": "On metals of V to Ni other than oxides and halides in our tests, it told rightly whether a magnet has a net moment or is an antiferromagnet in 82 of 96, made strong magnets' net moments 14% too large on average, and gave moments to 13 of 22 that have no magnetic order. Its competing phases and elements may have used any of our builds. Put on one zero, their energies agreed within 0.13 meV per atom in nine of ten, but about one magnetic run in fifty ended in another state."}, "notes": ["The moments are spins alone, and a site's is that within a sphere whose radius is about 0.4 of its atom's shortest bond.", "The values with spin–orbit coupling rest on a further run, with no atom moved and the spins started along c. All the others leave it out.", "The polarisation is averaged over about 0.1 eV.", "r²SCAN puts the magnetic metals Cr, Fe and Co too low in energy beside many of their compounds, so one that has been made can seem unstable, most of all where that element is among its competing phases.", "In our tests r²SCAN made most magnetic metals' net moments too large, a few by over half. A weak moment can be several times too large, and even a large one may not be real."], "caution": "Some of these results are doubtful; see the notes after them.", "structure": {"cell": {"a": 4.224, "c": 7.495}, "sites": [["Co", "4f", "1/3", "2/3", 0.5991], ["Ti", "2a", 0, 0, 0], ["Sn", "2c", "1/3", "2/3", 0.25]], "relaxed_in": "r²SCAN", "starting_structure": "a calculated one from the Open Quantum Materials Database"}, "values": {"magnetic_order": "ferromagnetic", "kind_of_order_is_decided_in_this_method": true, "net_moment_μB_per_formula_unit": 2.0, "magnetisation_T": 0.4, "site_moments_μB": {"Co": 1.22, "Ti": -0.24}, "spin_polarisation_at_fermi_level_percent": 98, "whole_band_gap_of_the_insulating_spin_eV": 0.27, "with_spin_orbit": {"sizes_of_spin_moments_μB": {"Co": 1.22, "Ti": 0.24}, "net_spin_moment_μB_per_formula_unit": 2.0}, "without_it_on_the_same_k_points": {"sizes_of_spin_moments_μB": {"Co": 1.22, "Ti": 0.24}, "net_spin_moment_μB_per_formula_unit": 2.0}, "list_of_orders": [{"order": "parallel spins", "energy_meV_per_magnetic_atom": 0}, {"order": "spins opposed in none of the Co–Co pairs at 2.26 Å, 1/3 at 2.86 Å and 2/3 at 5.10 Å (0.1 μB on Ti)", "energy_meV_per_magnetic_atom": 15.2}, {"order": "spins opposed in none of the Co–Co pairs at 2.26 Å, 1/3 at 2.86 Å and all at 5.10 Å (no moment on Ti)", "energy_meV_per_magnetic_atom": 16.3}, {"order": "spins opposed in all of the Co–Co pairs at 2.26 Å, all of the Co–Ti pairs at 2.55 Å, none of the Co–Co pairs at 2.86 Å and none at 5.10 Å (0.5 μB on Ti)", "energy_meV_per_magnetic_atom": 119}]}, "measured": ["Measured on Co2TiSn (Fm-3m): ordered moment 1.03 μB (for Co, Moment per Co).", "Measured on Co2TiSn (L2_1 Heusler, Fm-3m): saturation moment per atom 0.4925 μB (5 K, SQUID magnetometry).", "Measured on Co2TiSn (Fm-3m): saturation moment per atom 0.5 μB (low temperature compared to Tc, SQUID magnetometry).", "Measured on TiCo2Sn (Fm-3m): saturation moment per atom 0.48 μB.", "Measured on Co2TiSn (L2_1, Fm-3m): saturation moment per atom 0.482 μB.", "Measured on Co2TiSn (L2_1 full Heusler, Fm-3m): saturation moment per atom 0.4875 μB."], "ground_state": {"method": "r²SCAN", "program": "dft", "energy_above_hull_meV_per_atom": 128}, "notes_on_the_results": {"notes": ["By their coarse meshes of k-points, the list's energies can be several meV off.", "The crystal lies 128 meV per atom above another structure of this formula, a measured one (COD 1525529) in space group Fm-3m.", "This is the lowest state found from ten collinear starts. The list's distances and energies, per Co, are from rougher runs with fewer k-points, on the structure relaxed from parallel spins. With the two compared states relaxed and with the full k-points, the best other state (spins opposed in none of the Co–Co pairs at 2.26 Å, 1/3 at 2.86 Å and all at 5.10 Å) lies 10.7 meV per Co higher. The list leaves out further states, from +55 up.", "It is a half-metal, with its gap in the minority spin."]}}